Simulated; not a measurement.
{"material": "amorphous SiO₂/largely crystalline HfO₂ with an oxide layer of Th", "family": "dipole layers between amorphous silica and largely crystalline hafnia", "design": {"dopant": "Th", "codopant": null, "share": 50}, "added_cations_1e14_per_cm2": {"Th": 7.26}, "method": "Learned potentials made this structure. NEP89 quenched the two films, and PET-MAD relaxed them, and then, with every mass set to 25 u, melted the middle of the stack at 5000 K, held it at 3200 K for 4.5 ps, cooled it to 1400 K in 9 ps and then to 100 K, and relaxed it. r²SCAN at 500 eV (PAW, Γ point, dipole correction) then relaxed it for up to 12 steps, towards 0.12 eV/Å. Atoms tagged 0 stayed where the potentials put them, and those tagged 2 moved as one body. The undoped stacks' and crystalline oxides' values were calculated beforehand in the DFT code, with the same PAW files. A threshold shift is the vacuum step of a blank, which is the same stack with a layer of HfO₂, less this stack's.", "check_against_measurements": "This method missed its check: for six elements, differences between mean shifts were 0.32 V off, where 0.25 was allowed and predicting no change gives 0.44. That supports a large change's direction, and not its size. The other quantities are unchecked. No measured shift was compared for Th.", "limits": "There is no silicon channel, gate metal or fixed charge, and the layer was put at the interface by hand. The potentials have no explicit long-range electrostatics. PET-MAD's energies favour large dipoles more than r²SCAN's do, so it probably exaggerates differences between layers. The slab's free faces can set its gap. The melt's height is fixed by an assumed volume for each oxide, which the added thickness mostly repeats.", "note": "This is one small glass. Its step scatters from glass to glass by 0.6 to 1.2 V, depending on the layer, so only the mean of many is a prediction. A state's shares are as the DFT code divides it among the atoms, and another division would give other shares.", "zero_of_the_shifts": "The blank only adds HfO₂ to HfO₂, which should shift nothing, yet its vacuum step lies 0.26 ± 0.05 V from that of the stack with no layer, for an unknown cause. So the zero of these shifts is unsure by about that much, and those from the blank were mostly more negative than the measured ones.", "threshold_shift_of_all_cells_V": {"mean": -0.469, "standard_error": 0.066, "cells": 127, "mean_from_the_stack_with_no_layer": -0.197}, "r2SCAN": {"vacuum_step_hafnia_less_silica_eV": -1.095, "slab_gap_eV": 4.281, "highest_filled_state_shares": {"Si": 0.0, "O": 0.95, "Hf": 0.04, "Th": 0.01}, "lowest_empty_state_shares": {"Si": 0.0, "O": 0.4, "Hf": 0.39, "Th": 0.21}, "threshold_shift_V": -0.817, "largest_force_left_eV_per_angstrom": 0.096, "dopants": {"Th": {"effective_coordination_number": 5.8, "oxygen_bond_angstrom": 2.356, "share_of_its_oxygens_on_Si": 0.44, "share_of_its_oxygens_on_Hf": 0.59}}, "Si_O_Si_bridges": 40, "oxygens_on_one_Si": 16, "O_O_bonds": 0}, "structure_from_the_learned_potentials": {"cell_angstrom": [10.5, 10.5, 30.0], "elements": "Si Si O O O O Si Si O Si Si Si O O Si O O O O O Si Si Si O Si Si O O Si Si O Si O O O O O Si Si O O O O O O O O O O O Si O Si O O O Si O O O Si O O O O O O O O Si Si O O O O O O O O Hf Hf O Hf Hf O O Hf O O Hf Hf O O O Hf O O O O O O O Hf O O Hf Hf Hf Hf O O Hf Hf O O O Hf Hf O O O O O O Hf O O Hf Hf O O O O Hf O O Hf O O O Hf O Hf O O Th Th O O O O O O O Th O Th O O O O Th O Th Th Th O O", "tags": "010100010111011111010101011000001110111100011011101101011010000110011010122222112222222112211212121211111112222112212221112122121212211111221111111111111111111111111111", "positions_angstrom": [[0.085, 1.847, 6.384], [1.048, 8.196, 9.445], [5.733, 1.923, 9.047], [0.854, 3.825, 14.26], [9.48, 2.924, 5.753], [9.494, 8.159, 6.324], [8.336, 3.964, 6.38], [1.598, 9.708, 12.189], [6.788, 7.422, 6.094], [3.82, 3.915, 11.44], [6.843, 1.098, 9.897], [5.236, 3.332, 13.845], [6.843, 3.628, 5.805], [2.766, 0.308, 12.178], [6.184, 8.755, 10.331], [2.334, 3.937, 12.032], [4.949, 7.148, 14.227], [2.255, 6.005, 13.618], [8.656, 5.58, 6.276], [8.092, 6.63, 13.954], [0.212, 9.227, 6.675], [1.402, 4.76, 13.035], [4.4, 2.756, 8.652], [0.62, 10.431, 15.118], [8.275, 7.118, 6.756], [8.655, 6.988, 9.868], [0.089, 10.146, 12.621], [4.267, 8.167, 5.313], [3.259, 9.254, 6.063], [3.869, 7.798, 8.431], [1.657, 8.867, 5.952], [5.261, 3.991, 6.066], [8.773, 3.612, 12.52], [7.515, 7.834, 10.712], [2.115, 8.569, 13.234], [4.216, 2.88, 5.441], [5.95, 1.979, 14.455], [9.883, 10.355, 14.094], [9.139, 7.475, 14.824], [3.672, 3.304, 9.958], [1.594, 2.156, 5.835], [10.28, 0.24, 6.188], [2.362, 7.375, 8.859], [4.97, 7.957, 9.612], [1.518, 9.037, 10.715], [8.092, 7.309, 8.376], [8.337, 1.585, 9.484], [4.559, 2.789, 12.435], [8.95, 1.156, 14.159], [3.715, 9.208, 7.634], [9.472, 4.446, 11.363], [8.455, 5.578, 10.672], [5.203, 6.975, 5.992], [4.673, 5.26, 11.546], [8.313, 3.641, 7.96], [8.949, 9.062, 14.526], [1.776, 7.401, 14.274], [0.012, 2.103, 7.986], [10.248, 7.292, 9.882], [4.516, 6.73, 7.432], [3.172, 1.799, 6.112], [5.078, 5.465, 5.366], [3.427, 1.845, 7.723], [0.184, 5.262, 12.085], [9.966, 3.578, 10.076], [3.462, 0.288, 5.556], [4.916, 3.97, 7.679], [6.51, 1.109, 11.463], [6.664, 10.013, 9.463], [9.313, 2.744, 8.854], [1.084, 3.67, 15.9], [0.502, 9.185, 8.294], [2.994, 9.544, 20.976], [4.334, 4.303, 22.874], [1.858, 2.548, 24.632], [4.667, 6.053, 24.686], [9.917, 2.546, 24.687], [1.858, 6.05, 24.633], [0.204, 7.13, 14.541], [4.316, 2.503, 19.267], [3.224, 9.55, 23.159], [7.107, 9.552, 24.631], [5.812, 7.799, 24.261], [0.56, 4.295, 24.262], [4.334, 0.801, 22.875], [1.807, 7.801, 22.673], [0.56, 7.797, 24.26], [8.092, 6.068, 21.081], [6.397, 8.431, 16.513], [0.563, 0.796, 24.262], [8.475, 9.549, 23.159], [5.497, 4.563, 18.81], [1.685, 2.271, 16.408], [9.587, 0.798, 22.874], [6.974, 0.774, 20.526], [7.057, 7.796, 22.674], [0.452, 9.647, 20.682], [1.858, 9.548, 24.632], [0.349, 0.763, 18.693], [7.108, 6.052, 24.633], [0.452, 4.702, 18.983], [8.274, 9.5, 21.037], [6.928, 4.404, 20.519], [5.437, 7.757, 19.101], [7.775, 2.027, 16.653], [4.519, 8.16, 15.874], [1.671, 4.178, 20.475], [3.223, 6.052, 23.159], [5.81, 0.799, 24.261], [4.666, 9.549, 24.686], [7.105, 2.548, 24.631], [4.442, 4.38, 16.624], [1.62, 7.939, 20.634], [9.918, 6.047, 24.684], [1.807, 4.3, 22.676], [2.78, 7.742, 18.976], [8.474, 2.546, 23.16], [8.474, 6.047, 23.159], [4.664, 2.553, 24.687], [0.436, 2.572, 20.541], [0.104, 7.306, 19.595], [8.075, 7.962, 18.925], [9.584, 4.295, 22.875], [8.25, 0.534, 18.95], [3.224, 2.552, 23.159], [7.057, 0.799, 22.675], [5.75, 2.569, 20.612], [5.809, 4.301, 24.262], [4.308, 9.517, 19.358], [7.054, 4.301, 22.676], [5.563, 6.029, 20.883], [1.807, 0.802, 22.674], [9.585, 7.798, 22.872], [6.925, 7.794, 20.625], [5.748, 9.582, 20.813], [2.685, 6.043, 20.955], [9.537, 9.41, 19.212], [2.969, 2.54, 20.974], [4.336, 7.801, 22.872], [9.917, 9.547, 24.686], [1.527, 0.884, 20.512], [2.98, 0.822, 19.074], [4.204, 6.092, 19.409], [5.562, 0.677, 18.907], [10.013, 3.776, 16.413], [6.222, 6.476, 12.678], [1.731, 0.097, 16.936], [6.366, 4.676, 16.177], [1.998, 4.909, 16.456], [8.063, 4.537, 18.816], [2.383, 7.8, 15.74], [9.069, 6.905, 16.38], [6.435, 4.345, 13.533], [8.212, 2.596, 20.867], [7.048, 6.436, 17.439], [4.055, 3.911, 14.745], [8.316, 3.182, 14.681], [4.464, 6.375, 17.174], [3.107, 4.241, 19.008], [4.0, 9.679, 17.292], [5.63, 8.896, 11.854], [6.107, 0.641, 16.593], [4.826, 10.005, 14.87], [0.711, 6.633, 17.527], [4.898, 0.339, 12.807], [9.409, 2.775, 18.653], [0.24, 8.897, 17.581], [4.637, 2.432, 17.218]]}, "structure_after_r2SCAN": {"cell_angstrom": [10.5, 10.5, 30.0], "elements": "Si Si O O O O Si Si O Si Si Si O O Si O O O O O Si Si Si O Si Si O O Si Si O Si O O O O O Si Si O O O O O O O O O O O Si O Si O O O Si O O O Si O O O O O O O O Si Si O O O O O O O O Hf Hf O Hf Hf O O Hf O O Hf Hf O O O Hf O O O O O O O Hf O O Hf Hf Hf Hf O O Hf Hf O O O Hf Hf O O O O O O Hf O O Hf Hf O O O O Hf O O Hf O O O Hf O Hf O O Th Th O O O O O O O Th O Th O O O O Th O Th Th Th O O", "tags": "010100010111011111010101011000001110111100011011101101011010000110011010122222112222222112211212121211111112222112212221112122121212211111221111111111111111111111111111", "positions_angstrom": [[0.085, 1.847, 6.384], [1.06, 8.221, 9.453], [5.733, 1.923, 9.047], [0.832, 4.012, 14.228], [9.48, 2.924, 5.753], [9.494, 8.159, 6.324], [8.336, 3.964, 6.38], [1.596, 9.849, 12.126], [6.788, 7.422, 6.094], [3.825, 4.0, 11.419], [6.857, 1.121, 9.89], [5.244, 3.48, 13.832], [6.843, 3.628, 5.805], [2.773, 0.441, 12.103], [6.182, 8.799, 10.312], [2.343, 4.047, 12.018], [4.92, 7.401, 14.238], [2.236, 6.17, 13.553], [8.656, 5.58, 6.276], [8.077, 6.816, 13.892], [0.212, 9.227, 6.675], [1.401, 4.908, 12.98], [4.4, 2.756, 8.652], [0.681, 10.592, 15.031], [8.275, 7.118, 6.756], [8.658, 7.034, 9.869], [0.091, 10.32, 12.538], [4.267, 8.167, 5.313], [3.259, 9.254, 6.063], [3.869, 7.798, 8.431], [1.657, 8.867, 5.952], [5.261, 3.991, 6.066], [8.782, 3.698, 12.477], [7.516, 7.889, 10.706], [2.104, 8.724, 13.192], [4.216, 2.88, 5.441], [5.973, 2.156, 14.466], [9.922, 10.549, 14.028], [9.122, 7.675, 14.749], [3.687, 3.327, 9.96], [1.594, 2.156, 5.835], [10.28, 0.24, 6.188], [2.362, 7.375, 8.859], [4.978, 7.978, 9.603], [1.541, 9.114, 10.68], [8.092, 7.309, 8.376], [8.351, 1.582, 9.476], [4.579, 2.903, 12.432], [8.999, 1.354, 14.153], [3.715, 9.208, 7.634], [9.482, 4.511, 11.314], [8.449, 5.614, 10.624], [5.203, 6.975, 5.992], [4.661, 5.356, 11.504], [8.313, 3.641, 7.96], [8.964, 9.26, 14.435], [1.761, 7.56, 14.234], [0.012, 2.103, 7.986], [10.248, 7.345, 9.906], [4.516, 6.73, 7.432], [3.172, 1.799, 6.112], [5.078, 5.465, 5.366], [3.427, 1.845, 7.723], [0.186, 5.365, 12.008], [9.974, 3.607, 10.052], [3.462, 0.288, 5.556], [4.916, 3.97, 7.679], [6.536, 1.165, 11.455], [6.659, 10.047, 9.439], [9.313, 2.744, 8.854], [1.037, 3.949, 15.873], [0.502, 9.185, 8.294], [2.914, 9.848, 20.961], [4.238, 4.61, 22.847], [1.762, 2.854, 24.605], [4.571, 6.359, 24.659], [9.82, 2.852, 24.659], [1.762, 6.357, 24.605], [0.184, 7.285, 14.497], [4.238, 2.796, 19.244], [3.128, 9.856, 23.132], [7.01, 9.858, 24.603], [5.716, 8.105, 24.233], [0.464, 4.602, 24.234], [4.238, 1.107, 22.848], [1.71, 8.107, 22.646], [0.463, 8.103, 24.233], [8.018, 6.368, 21.052], [6.341, 8.715, 16.519], [0.466, 1.102, 24.234], [8.379, 9.855, 23.132], [5.423, 4.836, 18.796], [1.511, 2.519, 16.426], [9.49, 1.104, 22.847], [6.898, 1.071, 20.492], [6.961, 8.103, 22.646], [0.378, 9.943, 20.666], [1.762, 9.854, 24.605], [0.26, 1.034, 18.671], [7.012, 6.358, 24.606], [0.395, 5.012, 18.941], [8.2, 9.803, 21.008], [6.858, 4.69, 20.48], [5.368, 8.06, 19.099], [7.796, 2.317, 16.635], [4.469, 8.424, 15.868], [1.595, 4.481, 20.445], [3.127, 6.359, 23.132], [5.713, 1.105, 24.234], [4.57, 9.855, 24.658], [7.008, 2.854, 24.604], [4.387, 4.666, 16.577], [1.548, 8.238, 20.606], [9.821, 6.353, 24.656], [1.71, 4.606, 22.649], [2.72, 8.051, 18.96], [8.377, 2.852, 23.133], [8.378, 6.354, 23.131], [4.568, 2.859, 24.66], [0.365, 2.875, 20.481], [0.037, 7.601, 19.576], [8.009, 8.258, 18.898], [9.488, 4.601, 22.848], [8.155, 0.813, 18.904], [3.128, 2.858, 23.132], [6.96, 1.105, 22.647], [5.667, 2.857, 20.59], [5.713, 4.607, 24.235], [4.232, 9.8, 19.352], [6.958, 4.607, 22.649], [5.494, 6.318, 20.851], [1.711, 1.108, 22.647], [9.489, 8.104, 22.844], [6.855, 8.094, 20.593], [5.67, 9.89, 20.799], [2.613, 6.344, 20.929], [9.469, 9.704, 19.189], [2.887, 2.84, 20.954], [4.239, 8.107, 22.845], [9.82, 9.853, 24.658], [1.443, 1.184, 20.486], [2.9, 1.11, 19.052], [4.139, 6.383, 19.384], [5.485, 0.965, 18.885], [9.975, 4.18, 16.374], [6.149, 6.615, 12.686], [1.667, 0.337, 16.931], [6.3, 4.992, 16.138], [2.008, 5.147, 16.404], [7.995, 4.818, 18.78], [2.355, 7.979, 15.697], [9.013, 7.184, 16.325], [6.444, 4.492, 13.505], [8.137, 2.89, 20.821], [7.006, 6.705, 17.407], [4.06, 4.093, 14.704], [8.339, 3.389, 14.64], [4.431, 6.654, 17.169], [3.033, 4.528, 18.994], [3.92, 9.953, 17.277], [5.614, 8.992, 11.822], [6.078, 0.911, 16.62], [4.795, 10.266, 14.887], [0.614, 6.867, 17.507], [4.888, 0.46, 12.78], [9.35, 3.059, 18.59], [0.179, 9.168, 17.554], [4.591, 2.725, 17.196]]}, "run_times": ["melt and quench of 2 cells with the learned potential PET-MAD, 64 runs (168 atoms): 2,776 to 5,001 s each on 4 vCPUs (AMD EPYC, Intel Xeon).", "r²SCAN relaxation, 127 runs (168 atoms): 162 to 802 s each on 16 vCPUs (AMD EPYC, Intel Xeon).", "HSE06 single point, 4 runs (168 atoms): 509 to 933 s each on 16 vCPUs (AMD EPYC, Intel Xeon)."]}